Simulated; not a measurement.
{"formula": "TiAg3Au6", "space_group": "P2_1/m", "property": "relaxed structure and formation energy", "method": {"name": "r²SCAN", "program": "dft", "known_error": "On alloys and other crystals with few anions or none in our tests, it missed measured formation enthalpies by 0.05 eV per atom and volumes by 1.5% on average. Its competing phases and elements may have used any of our builds. Put on one zero, their energies agreed within 0.13 meV per atom in nine of ten, but about one magnetic run in fifty ended in another state."}, "notes": ["A learned potential took the relaxation's first steps, and DFT finished it. No distortion of lower symmetry was looked for, except any that an order of spins or orbitals brings, so the crystal may be unstable against one.", "The values with spin–orbit coupling rest on a further run, with no atom moved and the spins started along c. All the others leave it out.", "The hull is built from a list of measured and predicted phases of these elements, in the same method. Most of those were relaxed by a learned potential and then loosely by DFT, which in a few left the potential's cell as it was.", "In our tests the cohesive energies of 22 transition metals missed by 0.4 eV per atom on average, and a compound carries its elements' errors in proportion.", "The states at the Fermi level are averaged over about 0.1 eV.", "A label such as Ag1 counts that element's sites, in the structure's order.", "The formation energy is relative to ω-Ti (lower in r²SCAN than its usual form), fcc Ag and fcc Au.", "Our list of phases has no other structure of this formula, so none was compared.", "r²SCAN can give a metal moments that are too large, or that the real one lacks, and can choose the wrong order."], "caution": "Some of these results are doubtful; see the notes after them.", "structure": {"cell": {"a": 9.059, "b": 4.133, "c": 9.259, "beta": 91.53}, "sites": [["Ti", "2e", 0.0529, 0.25, 0.3952], ["Ag", "2e", 0.2507, 0.25, 0.993], ["Ag", "2e", 0.4506, 0.25, 0.5991], ["Ag", "2e", 0.6522, 0.25, 0.2032], ["Au", "2e", 0.1398, 0.25, 0.69], ["Au", "2e", 0.3496, 0.25, 0.3], ["Au", "2e", 0.5488, 0.25, 0.9003], ["Au", "2e", 0.7623, 0.25, 0.5034], ["Au", "2e", 0.8478, 0.25, 0.8021], ["Au", "2e", 0.9531, 0.25, 0.1038]], "relaxed_in": "r²SCAN", "before_relaxation": {"source": "a calculated one from the Alexandria database", "space_group": "P2_1/m", "cell": {"a": 9.086, "b": 4.205, "c": 9.343, "beta": 92.07}, "sites": [["Ti", "2e", 0.0547, 0.25, 0.3934], ["Ag", "2e", 0.2503, 0.25, 0.9922], ["Ag", "2e", 0.4504, 0.25, 0.5989], ["Ag", "2e", 0.6534, 0.25, 0.2038], ["Au", "2e", 0.1374, 0.25, 0.6879], ["Au", "2e", 0.3492, 0.25, 0.2997], ["Au", "2e", 0.5485, 0.25, 0.9004], ["Au", "2e", 0.7649, 0.25, 0.5029], ["Au", "2e", 0.847, 0.25, 0.8022], ["Au", "2e", 0.9541, 0.25, 0.1042]]}}, "values": {"formation_energy_eV_per_atom": -0.16, "energy_above_hull_meV_per_atom": 38, "cohesive_energy_eV_per_atom": 3.54, "band_gap_eV": 0.0, "states_at_fermi_level_per_eV_per_atom": 0.34, "unenhanced_sommerfeld_coefficient_mJ_per_K2_per_mol_of_atoms": 0.8, "density_g_per_cm3": 14.88, "volume_Å3_per_atom": 17.33, "magnetic_order": "antiferromagnetic", "kind_of_order_is_decided_in_this_method": false, "net_moment_μB_per_formula_unit": 0.0, "formation_energy_with_spin_orbit_eV_per_atom": -0.168, "band_gap_with_spin_orbit_eV": 0.0, "states_at_fermi_level_with_spin_orbit_per_eV_per_atom": 0.35, "dimensions_of_bonding": 3, "is_polar": false, "nearest_neighbours_Å": {"Ti–Au": 2.8, "Ag–Au": 2.85, "Au–Au": 2.85}, "neighbours": {"Ti": "10 Au at 2.80 to 2.92 Å and 2 Ti at 3.01 Å [cuboctahedron]", "Ag1": "10 Au at 2.85 to 2.96 Å and 2 Ag at 2.90 Å [cuboctahedron]", "Ag2 and Ag3": "8 Au at 2.89 to 2.98 Å and 4 Ag at 2.90 to 2.93 Å [cuboctahedron]", "Au1 and Au4": "3 Ti at 2.80 to 2.84 Å, 5 Au at 2.85 to 2.95 Å and 4 Ag at 2.93 to 2.98 Å [cuboctahedron]", "Au2": "1 Ti at 2.85 Å, 6 Au (2 at 2.88, 2 at 2.94 and 2 at 2.95 Å) and 5 Ag (3 at 2.89, 1 at 2.91 and 1 at 2.96 Å) [cuboctahedron]", "Au3": "7 Ag at 2.85 to 2.93 Å and 5 Au (1 at 2.88, 2 at 2.92 and 2 at 2.94 Å) [cuboctahedron]", "Au5": "8 Au at 2.85 to 2.93 Å, 2 Ti at 2.92 Å and 2 Ag at 2.96 Å [cuboctahedron]", "Au6": "1 Ti at 2.82 Å, 7 Au at 2.86 to 2.96 Å and 4 Ag (3 at 2.90 and 1 at 2.91 Å) [cuboctahedron]"}, "shortest_distances_of_other_pairs_Å": {"Ti–Ag": 4.0}, "lowest_mixture_of_other_formulas": [{"formula": "Ag2Au3", "space_group": "P4/m", "share_of_atoms": 0.5, "formation_energy_eV_per_atom": -0.071, "structure_is_from": "OQMD"}, {"formula": "TiAu2", "space_group": "Cmcm", "share_of_atoms": 0.3, "formation_energy_eV_per_atom": -0.489, "structure_is_from": "our own calculations"}, {"formula": "AgAu", "space_group": "P4/mmm", "share_of_atoms": 0.2, "formation_energy_eV_per_atom": -0.079, "structure_is_by_analogy": true}], "energy_above_that_mixture_meV_per_atom": 38}, "notes_on_the_results": {"notes": ["The magnetic order is undecided, since the lowest states are too close to rank with confidence."]}, "run_times": {"relaxation_and_ground_state": ["The learned potential PET-MAD, first guess at the structure, which DFT may not use (20 atoms): 18 s on 4 vCPUs (Intel Xeon).", "r²SCAN single point (20 atoms, 36 k-points, spin-polarised): 51 s on 4 vCPUs (Intel Xeon).", "r²SCAN single point, 17 runs: from 13 s (20 atoms, 140 k-points, spin-polarised, light settings) to 10 min (80 atoms, 48 k-points, spin-polarised, light settings) on 16 vCPUs, summing to 28 min.", "r²SCAN relaxation (20 atoms, 108 k-points, spin-polarised, 5 steps): 69 s on 16 vCPUs (Intel Xeon).", "r²SCAN single point (40 atoms, 72 k-points, spin-polarised, light settings): 3.1 min on 16 vCPUs (Intel Xeon).", "r²SCAN single point with band energies (40 atoms, 126 k-points, bands at 124 k-points, spin-polarised): 6.3 min on 16 vCPUs (Intel Xeon).", "r²SCAN single point with density of states (40 atoms, 36 k-points, 288-point k-mesh for the density of states, spin-polarised): 1.7 min on 16 vCPUs (Intel Xeon).", "r²SCAN+SOC single point with density of states (40 atoms, 36 k-points, 288-point k-mesh for the density of states): 16 min on 16 vCPUs (Intel Xeon).", "Together these used 15 vCPU-hours."]}}